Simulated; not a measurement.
{"formula": "Ba4LuSbO8", "space_group": "Cmmm", "property": "spin–orbit splittings at the band edges", "method": {"name": "r²SCAN with spin–orbit coupling", "program": "dft", "known_error": "In our tests on 11 semiconductors with no atom heavier than tellurium, r²SCAN's split-off energies were typically 5% under the measured ones (in Carrier and Wei, arXiv:cond-mat/0403409), while its gaps are usually too narrow, and its spin splittings have had only one test against measurement (Sakano et al., arXiv:1205.3005)."}, "notes": ["The bands, and so the gap, were made self-consistent with spin–orbit coupling, with no atom moved.", "The crystal has an inversion, which with time reversal keeps every level twofold, so no band's spins are split.", "r²SCAN puts lutetium's filled 4f level too high, so it may form the valence top here or mix into it, where a real crystal's doesn't.", "Coordinates of k are in the reciprocal axes of the conventional cell.", "The remaining notes are on the crystal's structure and ground state.", "The gap in r²SCAN is typically 20 to 30% too narrow, by our tests."], "values": {"r²SCAN_gap_without_the_coupling_eV": 3.46, "r²SCAN_gap_with_the_coupling_eV": 3.39, "valence_top_at": "zone-boundary point k = (0, 0, 0.5)", "conduction_bottom_at": "zone-boundary point k = (0, 1, 0)", "valence_spin_splitting_meV": 0, "valence_spin_splitting_coefficient_α_eV_Å": 0, "conduction_spin_splitting_meV": 0, "conduction_spin_splitting_coefficient_α_eV_Å": 0}, "structure": {"cell": {"a": 5.889, "b": 13.503, "c": 5.909}, "sites": [["Ba", "4i", 0, 0.3524, 0], ["Ba", "4j", 0, 0.1477, 0.5], ["Lu", "2a", 0, 0, 0], ["Sb", "2c", 0.5, 0, 0.5], ["O", "4i", 0, 0.1636, 0], ["O", "4j", 0, 0.3498, 0.5], ["O", "8o", 0.2596, 0, 0.2646]], "relaxed_in": "r²SCAN", "starting_structure": "a guess, made by putting other elements into another crystal's structure, and relaxing or resizing it with learned potentials"}, "ground_state": {"method": "r²SCAN", "program": "dft", "energy_above_hull_meV_per_atom": 0, "magnetic_order": "none"}, "notes_on_the_results": {"notes": ["Without the coupling, neither edge is a threefold level that lies clear of the other bands, so no split-off energy is given."]}, "run_times": {"this_property": ["r²SCAN+SOC single point with band energies (14 atoms, 36 k-points, with a search for the band edges over many further k-points): 18 s on 16 vCPUs (Intel Xeon)."]}}